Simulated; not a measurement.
{"step": "NO* → N* + O*", "face": "C54-TiSi₂(131)", "about": "Part of a network of reactions for the thermal atomic layer deposition of TiSi2 on itself. The slab was cut from the crystal at rev-vdW-DF2's lattice (a = 4.805, b = 8.267, c = 8.541 Å), and is 7.5 Å thick, with its lowest 50% of atoms held and Si and Ti outermost. In rev-vdW-DF2 its surface energy is 10% above that of the lowest face that was tried, (111), at chemical potentials midway between those of the film's equilibria with its two neighbouring solids. In rev-vdW-DF2's tests of this slab with Cl, CO and an adatom, a finer k-mesh than the energies' moved an energy of adsorption by up to 0.01 eV (0.8%), a wider cell (where the site was the same) by 0.008 eV (0.5%), and more held layers by 0.01 eV (0.7%), where the percentages are of those energies' mean size. By rev-vdW-DF2's static energies this ending would take up more Si even at the film's Si-poor limit, so a lone fragment here binds to a face that would probably be partly covered. The film is taken to be this form of the crystal, though it may grow in another, or be amorphous.", "method": "Plane-wave PAW DFT in our DFT code. rev-vdW-DF2 made the structures and vibrations, from starts that learned potentials proposed, and r²SCAN+rVV10, optB88-vdW and RPBE are single points on those structures. optB88-vdW is close kin to rev-vdW-DF2, so their agreement shows little, and RPBE has no dispersion, so it binds large fragments too weakly. A star marks what is adsorbed. Each fragment is alone in its cell on a clean face, where a film that grows is crowded and rough. Energies are electronic, with no zero-point energy unless they say so. The slab is Ti24Si48, with its lowest 36 atoms held, in a cell of 1.11 nm² by 22.5 Å, with a dipole correction. Its k-mesh is 2×2 shifted for structures and 3×3 shifted for energies, which are extrapolated from a Gaussian smearing of 0.2 eV. Each energy had a search for lower electronic states. rev-vdW-DF2's also tested for a magnet, and the other methods have spin only where it found one. Wavenumbers are with the slab held still, so by the reduced mass the stretch of a bond to one of its atoms is too low, by up to about half where that atom is much the lighter. Reactants and products are each at their lowest found, and apart, from runs that aren't among those timed here. Atoms count as bonded within 1.22 times the sum of their covalent radii plus 0.1 Å, and hollows of different stacking aren't told apart.", "search": "The learned potential PET-MAD began 18 scans and 40 guesses with the bonds half made, and refined the lowest, which it also tried at 24 other places. Another learned potential climbed from 32 copies of the lowest tops. DFT tried 1 of the lowest paths, and a lower one may exist. Moves between sites and conformers are taken to be faster than the step. One calculator jumped between all these structures, which is the likely cause of any warning on its trajectory's energy.", "known_errors": ["Against 15 barriers of small molecules on Ru, Rh, Ir and NiAl, derived from measurements (three are those of functionals that match molecular beams, one of them RPBE), the mean absolute error was 0.41 eV (46% of the mean size) in rev-vdW-DF2, 0.50 (55%) in r²SCAN+rVV10, 0.35 (39%) in optB88-vdW and 0.16 (18%) in RPBE. On average rev-vdW-DF2 put the 7 from the gas 0.56 eV (77%) too low, the 5 splittings on the surface 0.29 eV (31%) too low and the 3 recombinations 0.28 eV (22%) too high. In rev-vdW-DF2, 29 differences between them of over 0.2 eV (0.87 on average) were 58% off, and 86% had the right sign. So rev-vdW-DF2 missed our pass mark (0.2 eV and 25%, with differences under 50% off and 85% right in sign). RPBE met it. Trends between faces are barely tested. No measured case had a halogen, a precursor or a large ligand, or was on Mo or a silicide.", "A random 162 steps were searched again on PET-MAD alone, about three times as hard and from another seed. In rev-vdW-DF2 its top was over 0.1 eV lower (about 14% of a typical barrier) in 24, and that much higher in 11. Only 10 of the lower ones were converged saddles that lead to the products, and those were at most 0.5 eV lower.", "As a test of the program alone, VASP made r²SCAN+rVV10 single points on the same structures for 1099 steps of smaller fragments without spin. Its barriers differed from our DFT code's by a mean 0.004 eV (0.6% of their mean size), and by at most 0.03."], "outcome": "The top is a saddle that was converged on DFT's forces, with a negative curvature along its mode. DFT relaxations from its two sides gave the structures before and after it. Those could stop at 0.05 eV/Å, so either may be a shelf and no true minimum.", "top_above_the_reactants_eV": {"rev-vdW-DF2": 0.37, "r²SCAN+rVV10": 0.47, "optB88-vdW": 0.31, "RPBE": 0.38, "range": "0.16 eV, 42% of their mean size (0.16 eV without RPBE)"}, "reaction_energy_eV": {"rev-vdW-DF2": -3.15, "r²SCAN+rVV10": -3.39, "optB88-vdW": -3.24, "RPBE": -3.03, "range": "0.36 eV, 11% of their mean size (0.24 eV without RPBE)", "signs": "agree"}, "rates": {"about": "By transition-state theory, at kT/h over the highest in free energy of the top and the two sides, with no tunnelling, diffusion or count of equivalent paths. Where two fragments meet, a constant is per site, and is to be multiplied by both coverages. The adsorbate's atoms vibrate harmonically on a rigid slab, with imaginary modes and those under 50 cm⁻¹ raised to that, which understates the entropy of what is loosely bound.", "°C": [200, 300, 400], "forward": {"rev-vdW-DF2_zero_point_change_to_the_top_eV": -0.04, "rev-vdW-DF2_prefactor_over_the_top_at_300_°C_per_s": "1.0e+13", "log10_rate_constant_per_s": {"rev-vdW-DF2": [9.4, 10.1, 10.6], "r²SCAN+rVV10": [8.4, 9.2, 9.8], "optB88-vdW": [10.1, 10.6, 11.0], "RPBE": [9.4, 10.0, 10.5], "range": [1.7, 1.4, 1.2], "range_without_RPBE": [1.7, 1.4, 1.2]}}, "backward": {"rev-vdW-DF2_zero_point_change_to_the_top_eV": -0.04, "rev-vdW-DF2_prefactor_over_the_top_at_300_°C_per_s": "1.5e+13", "log10_rate_constant_per_s": {"rev-vdW-DF2": [-24.0, -17.5, -12.9], "r²SCAN+rVV10": [-27.6, -20.5, -15.4], "optB88-vdW": [-24.3, -17.7, -13.1], "RPBE": [-22.8, -16.5, -12.0], "range": [4.8, 4.0, 3.4], "range_without_RPBE": [3.6, 3.0, 2.5]}}}, "in_rev-vdW-DF2": {"apart": {"NO*": "N to 1 Si and 2 Ti; O to 1 Ti", "N*": "N to 1 Si and 2 Ti", "O*": "O to 1 Si and 2 Ti"}, "along_the_path": {"before": {"eV_against_the_top_on_the_structures_mesh": -0.37, "parting_N1–O2_Å": 1.4, "bonded": "N to 1 Si and 2 Ti; O to 1 Ti"}, "top": {"eV_against_the_top_on_the_structures_mesh": 0.0, "parting_N1–O2_Å": 1.75, "bonded": "N to 1 Si and 2 Ti; O to 1 Ti"}, "after": {"eV_against_the_top_on_the_structures_mesh": -3.05, "parting_N1–O2_Å": 3.31, "bonded": "N to 1 Si and 2 Ti; O to 1 Si and 1 Ti"}}, "at_the_top": {"bonds_to_the_slab_Å": {"N1–Si(s)": [1.73], "N1–Ti(s)": [1.95, 2.22], "O2–Ti(s)": [1.77]}, "bader_charge_e": -2.01, "bader_charges_e": {"N1": -1.34, "O2": -0.68}, "work_function_eV": {"clean": 4.38, "with_it": 4.95}, "d_band_centre_of_the_bonded_atoms_when_clean_eV": 1.09, "largest_move_of_a_slab_atom_Å": 0.24, "wavenumbers_cm-1": "559i 161 287 437 619 657", "structure_Å": "N1 0.00 0.00 0.89; O2 -0.97 1.17 1.77; Ti(s) -0.45 -1.25 -0.54; Ti(s) -1.34 1.57 0.08; Si(s) 1.40 0.59 0.06"}}, "run_times": ["a search for a fragment's poses with the learned potential PET-MAD (74 atoms): 158 s on 16 vCPUs (AMD EPYC).", "a search for a step's saddles with the learned potential PET-MAD (74 atoms): 672 s on 16 vCPUs (AMD EPYC).", "rev-vdW-DF2 search for a saddle and its ends in our DFT code, with the learned potential PET-MAD choosing the steps (74 atoms): 390 s on 16 vCPUs (AMD EPYC).", "rev-vdW-DF2 relaxation of a slab in our DFT code (72 atoms): 31 s on 16 vCPUs (AMD EPYC).", "rev-vdW-DF2 single point on a slab in our DFT code, with a search for lower electronic states, 3 runs (72 to 74 atoms): 17 to 368 s each on 16 vCPUs (AMD EPYC, Intel Xeon).", "r²SCAN+rVV10 single point on a slab in our DFT code, with a search for lower electronic states, 2 runs (72 to 74 atoms): 73 to 97 s each on 16 vCPUs (AMD EPYC).", "optB88-vdW single point on a slab in our DFT code, with a search for lower electronic states, 2 runs (72 to 74 atoms): 41 to 163 s each on 16 vCPUs (AMD EPYC, Intel Xeon).", "RPBE single point on a slab in our DFT code, with a search for lower electronic states, 2 runs (72 to 74 atoms): 38 to 87 s each on 16 vCPUs (Intel Xeon).", "searches for saddles and their ends with a learned potential, and not DFT (74 atoms): 18 s on one shared H100.", "rev-vdW-DF2 force constants of an adsorbate by finite differences in our DFT code (74 atoms): 158 s on 16 vCPUs (AMD EPYC)."]}